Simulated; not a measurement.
{"formula": "InGaAs2", "space_group": "P-4m2", "property": "surface energy and band edges", "of": {"face": "(1 1 2)", "termination": "As, with InGa at 0.08 Å beneath it as cut"}, "method": {"name": "r²SCAN+rVV10 on a slab, with HSE06 for the band edges that are marked so", "program": "dft", "known_error": "In our tests on ten faces, ionisation energies were on average 0.4 eV off in HSE06 and 0.8 in r²SCAN, and up to 1.1 and 1.7 too low (MgO), and seven faces' affinities 0.3 and 0.4 eV off on average, and up to 0.9 and 1.2; the surface energy is untested."}, "notes": ["The cut breaks 4.1 Ga–As (2.47 Å) and 4.1 In–As (2.61 Å) bonds per nm², for the two new faces together.", "The slab is bare and stoichiometric. A learned potential (PET-OMat) chose its cut and starting positions, from which r²SCAN+rVV10 relaxed it, with its middle held. A reconstruction may have been missed."], "caution": "The crystal's structure or ground state is in some doubt; see the notes after the results.", "structure": {"cell": {"a": 4.136, "c": 5.898}, "sites": [["In", "1a", 0, 0, 0], ["Ga", "1c", 0.5, 0.5, 0.5], ["As", "2g", 0, 0.5, 0.2702]], "relaxed_in": "r²SCAN+rVV10", "starting_structure": "a calculated one from the Materials Project", "slab": {"atoms": 40, "thickness_A": 20.8, "surface_cell": {"a": 5.85, "b": 8.31, "gamma": 90.0}}}, "values": {"surface_energy_J_per_m2": 0.74, "ionisation_energy_eV": 5.01, "electron_affinity_eV": 4.66, "ionisation_energy_hse06_eV": 5.16, "electron_affinity_hse06_eV": 4.45, "gap_at_face_eV": 0.35, "tensile_surface_stress_averaged_over_directions_N_per_m": 0.6, "outer_atoms_move_out_from_slab_middle_A": {"As": 0.26}}, "ground_state": {"method": "r²SCAN+rVV10", "program": "dft", "energy_above_hull_meV_per_atom": 23, "magnetic_order": "none"}, "notes_on_the_results": {"notes": ["The remaining notes are on the crystal's structure and ground state.", "Another structure of this formula, one from Alexandria in space group I-42d, lies 15 meV per atom below the crystal.", "In r²SCAN+rVV10, a gap as narrow as this crystal's is often half the real one, or less."]}, "run_times": {"this_property": ["The learned potential PET-OMat, first guess at the structure, which DFT may not use (4 atoms): 8 s on 4 vCPUs (AMD EPYC).", "The learned potential PET-OMat, screening and relaxations of candidate slabs, 3 runs (at most 128 atoms): from 32 s (1 face) to 2.1 min (12 faces) on 16 vCPUs (AMD EPYC), summing to 3.3 min.", "r²SCAN+rVV10 single point, 13 runs: from 5 s (4 atoms, 315 k-points) to 91 s (24 atoms, 35 k-points, cell with vacuum) on 4 vCPUs, summing to 6.8 min.", "r²SCAN+rVV10 single point, 3 runs (cell with vacuum): from 17 s (32 atoms, 25 k-points) to 60 s (40 atoms, 20 k-points) on 16 vCPUs, summing to 95 s.", "r²SCAN+rVV10 relaxation in a fixed cell, 4 runs (cell with vacuum): from 13 s (16 atoms, 24 k-points, 4 steps) to 26 s (24 atoms, 16 k-points, 5 steps) on 16 vCPUs (AMD EPYC), summing to 75 s.", "r²SCAN+rVV10 relaxation in a fixed cell, 2 runs (cell with vacuum, 5 steps): 5 s (24 atoms, 24 k-points) and 5 s (40 atoms, 12 k-points) on one H100 GPU.", "r²SCAN+rVV10 relaxation in a fixed cell, 2 runs (cell with vacuum, 5 steps): 69 s (24 atoms, 16 k-points) and 1.7 min (28 atoms, 12 k-points) on 4 vCPUs (Intel Xeon 6975P-C).", "r²SCAN+rVV10 single point with band energies, 4 runs (cell with vacuum): from 30 s (32 atoms, 25 k-points, bands at 17 k-points) to 81 s (40 atoms, 20 k-points, bands at 22 k-points) on 16 vCPUs (AMD EPYC), summing to 3.7 min.", "r²SCAN+rVV10 single point with band energies (4 atoms, 245 k-points, bands at 1 k-point): 3 s on 4 vCPUs (AMD EPYC 9R45).", "HSE06 single point with band energies (4 atoms, 245 k-points, bands at 1 k-point): 12 s on 16 vCPUs (AMD EPYC).", "HSE06 single point, 4 runs (cell with vacuum): from 3.7 min (24 atoms, 9 k-points) to 15 min (28 atoms, 6 k-points) on 16 vCPUs (AMD EPYC), summing to 26 min.", "Together these used 10 vCPU-hours and 10 s of an H100.", "These runs were for 4 cuts of its faces together."]}}